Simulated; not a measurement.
{"formula": "Na4Pt3TiO8", "space_group": "C2/m", "property": "point defect", "of": {"defect": "S on O's site", "site": ["O", "4i", 0.1839, 0, 0.7488]}, "method": {"name": "DD-RSH-CAM supercell at one k-point, with the atoms held where r²SCAN left them after a search in PBEsol, and corrected for its size", "program": "VASP 6.6.1, with our DFT code for the band gap and the permittivities, and pydefect 0.10.1 for the correction"}, "notes": ["An electron that might trap itself beside it wasn't sought. Only the nearest neighbours are listed, so longer bonds may be left out."], "caution": "Some of these results are doubtful; see the notes after them.", "values": {"host_band_gap_eV": 3.2, "stable_charges": null, "transition_levels": [{"charges": "+1/0", "above_valence_band_eV": null, "below_conduction_band_eV": null}]}, "structure": {"cell": {"a": 11.899, "b": 5.984, "c": 6.011, "beta": 114.91}, "sites": [["Na", "2a", 0, 0, 0], ["Na", "2b", 0, 0.5, 0], ["Na", "4f", 0.25, 0.25, 0.5], ["Pt", "2c", 0, 0, 0.5], ["Pt", "4e", 0.25, 0.25, 0], ["Ti", "2d", 0, 0.5, 0.5], ["O", "4i", 0.1839, 0, 0.7488], ["O", "4i", 0.3163, 0, 0.2503], ["O", "8j", 0.0395, 0.2603, 0.3245]], "relaxed_in": "r²SCAN", "starting_structure": "a calculated one from the Alexandria database"}, "ground_state": {"method": "r²SCAN", "program": "our DFT code", "energy_above_hull_meV_per_atom": 88, "magnetic_order": "none"}, "notes_on_the_results": {"notes": ["Charges from +2 to −2 were calculated, in a supercell of 80 atoms whose images lie 10.5 Å apart. There, at one mean-value k-point, away from Γ, VASP relaxed 17 defect structures with PBEsol, and then, with r²SCAN, the best at each charge that the defect held. A relaxation stops, often at its first step in the second functional, once it is predicted to gain under 4 meV more in the first or 8 meV in the second, and that gain is counted. One that runs out of steps may have up to 50 meV left. The size correction (after Kumagai and Oba) uses a static permittivity of 10 to 25 by axis. Of three sites it is on the one that is lowest at a charge of 0, by 0.86 and 1.83 eV in PBEsol. Its other charges were started only there, and on another site its levels may differ.", "VASP then ran DD-RSH-CAM on two of the defect's structures and on the perfect cell, with the atoms held. Those are the states that were stable in r²SCAN or might become so, and the hybrid hasn't tested any other charge. The valence-band top is the perfect cell's highest level, moved by r²SCAN's step from its k-point to the true top, and the gap of 3.2 eV is DD-RSH-CAM's by our DFT code. These values leave out spin–orbit coupling, which narrows the ground state's gap by 0.02 eV. DD-RSH-CAM's share of exact exchange falls from 100% at short range to 17% at long range, which is the inverse of the crystal's electronic permittivity, and is half way between at 0.4 Å. Where a band edge is made of d levels whose shell isn't full, DD-RSH-CAM's gap can be far too wide: by 1 to 3 eV in the monoxides from MnO to NiO (Liu et al., 2020, J. Phys.: Condens. Matter 32, 015502). In our tests it is 0.7 eV too wide in TiO₂, whose shell is empty, and in LiCoO₂, whose cobalt has no moment, it is 6.5 eV where HSE06 gives 4.2.", "The study in r²SCAN has these doubts. A hole traps itself beside it by 0.28 eV, and in the perfect crystal by perhaps 0.28 eV, so the defect hardly binds it, and the energy and levels at a charge of +1 aren't counted. The hybrid ran only on its structures, so a level beside a charge of +1 isn't settled here either.", "As the Fermi level rises through the gap, the defect's charge seems to go from +1 to 0. (+1/0) isn't settled, and came out 0.62 eV above the valence-band top and 2.58 eV below the conduction-band bottom. No negative state was found to be stable in the gap.", "Counting from the valence-band top, the study from r²SCAN's energies, in HSE06's gap of 2.2 eV, has (+1/0) at 0.28 eV. That puts (+1/0) 1.88 eV below HSE06's conduction-band bottom. That study's energy at a charge of +1 isn't plain r²SCAN's, whose self-interaction tends to spread a carrier. The trapped hole's energy is taken from its orbital, as calculated in the same structure without that carrier. Not all of that study's levels are settled.", "At a charge of 0, it has 3 Pt at 2.15 to 2.25 Å and 2 Na at 2.59 Å, where O had 3 Pt at 2.03 to 2.07 Å and 2 Na at 2.47 Å. At a charge of +1, with one unpaired electron and 79% of the atoms' spin on one O and two Pt, it has 3 Pt at 2.17 to 2.24 Å and 2 Na at 2.58 Å, where O had 3 Pt at 2.03 to 2.07 Å and 2 Na at 2.47 Å.", "At a charge of +1, DD-RSH-CAM leaves a force of 0.8 eV/Å, net of any in the perfect cell, on an atom, so that state might gain up to some tenths of an eV by relaxing.", "The remaining notes are on the crystal's structure and ground state.", "In our tests on compounds of Rh, Ir, Pd, Pt or Au with oxygen or a halogen, so narrow a gap in r²SCAN was typically 45 to 65% narrower than HSE06's, which may itself be too wide."], "on_the_method": {"known_error": "This sort of defect wasn't checked systematically, but donors' levels deeper than 0.1 eV were 0.4 eV from measured ones on average, and anion vacancies' 0.2 eV."}}, "run_times": {"this_property": ["Our DFT code, r²SCAN DFPT permittivity and Born charges with their ground state (16 atoms, 120 k-points, further k-points of its own for the field's response): 64 s on 16 vCPUs (Intel Xeon).", "Our DFT code, RPA@r²SCAN dielectric matrix at one q-point with its ground state (16 atoms, 4 k-points, 810 empty bands, 150 eV screening cutoff): 30 s on 16 vCPUs (Intel Xeon).", "Our DFT code, DD-RSH-CAM single point (16 atoms, 100 k-points): 2.2 min on 16 vCPUs (Intel Xeon).", "Our DFT code, DD-RSH-CAM's screened stand-in single point with band energies (16 atoms, 100 k-points, bands at 1 k-point): 5.7 min on 16 vCPUs (Intel Xeon).", "Our DFT code, r²SCAN single point (16 atoms, 48 k-points): 20 s on 4 vCPUs (Intel Xeon).", "Our DFT code, HSE06 single point with band energies (16 atoms, 100 k-points, bands at 1 k-point): 60 s on 16 vCPUs (AMD EPYC).", "Our DFT code, r²SCAN single point with band energies (16 atoms, 5×5×5 k-mesh, bands at 4 k-points): 26 s on 4 vCPUs (Intel Xeon).", "Our DFT code, r²SCAN DFPT Γ-point phonons, permittivity and Born charges with their ground state (16 atoms, 120 k-points, further k-points of its own for the field's response): 77 s on 16 vCPUs (AMD EPYC).", "pydefect, finite-size charge corrections, 27 runs: 2 to 3 s each on 4 vCPUs, summing to 66 s.", "Its runs, timed or not, include those on the perfect crystal, and the semilocal search for the defect's structures."]}}